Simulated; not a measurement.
{"step": "cyclo[CH2CH2CH2CH2CH2CH2CHCH]* → cyclo[CH2CH2CH2CHCH2CH2CHCH]* + H*", "face": "Ir(111)", "about": "Part of a network of reactions for the thermal atomic layer deposition of Ir on itself. The slab was cut from the crystal at rev-vdW-DF2's lattice (a = 3.859 Å), and is 11.1 Å thick, with its lowest 67% of atoms held. In rev-vdW-DF2's tests of this slab with Cl, CO and an adatom, a finer k-mesh than the energies' moved an energy of adsorption by up to 0.02 eV (1.0%), a wider cell (where the site was the same) by 0.05 eV (2.3%), and more held layers by 0.06 eV (2.9%), where the percentages are of those energies' mean size.", "method": "Plane-wave PAW DFT in our DFT code. rev-vdW-DF2 made the structures and vibrations, from starts that learned potentials proposed, and r²SCAN+rVV10, optB88-vdW and RPBE are single points on those structures. optB88-vdW is close kin to rev-vdW-DF2, so their agreement shows little, and RPBE has no dispersion, so it binds large fragments too weakly. A star marks what is adsorbed. Each fragment is alone in its cell on a clean face, where a film that grows is crowded and rough. Energies are electronic, with no zero-point energy unless they say so. The slab is Ir96, with its lowest 64 atoms held, in a cell of 1.03 nm² by 30 Å, with a dipole correction. Its k-mesh is 2×2 shifted for structures and 3×3 shifted for energies, which are extrapolated from a Gaussian smearing of 0.2 eV. Each energy had a search for lower electronic states. rev-vdW-DF2's also tested for a magnet, and the other methods have spin only where it found one. Wavenumbers are with the slab held still, so by the reduced mass the stretch of a bond to one of its atoms is too low, by up to about half where that atom is much the lighter. Reactants and products are each at their lowest found, and apart, from runs that aren't among those timed here. Free molecules and solids were relaxed in rev-vdW-DF2 too, in cells and meshes of their own, and each method has one cutoff for them and the slab. Atoms count as bonded within 1.22 times the sum of their covalent radii plus 0.1 Å, and hollows of different stacking aren't told apart.", "search": "The learned potential PET-MAD began 18 scans and 40 guesses with the bonds half made, and refined the lowest, which it also tried at 24 other places. DFT tried 3 of the lowest paths, and a lower one may exist. Moves between sites and conformers are taken to be faster than the step. One calculator jumped between all these structures, which is the likely cause of any warning on its trajectory's energy.", "known_errors": ["Against 15 barriers of small molecules on Ru, Rh, Ir and NiAl, derived from measurements (three are those of functionals that match molecular beams, one of them RPBE), the mean absolute error was 0.41 eV (46% of the mean size) in rev-vdW-DF2, 0.50 (55%) in r²SCAN+rVV10, 0.35 (39%) in optB88-vdW and 0.16 (18%) in RPBE. On average rev-vdW-DF2 put the 7 from the gas 0.56 eV (77%) too low, the 5 splittings on the surface 0.29 eV (31%) too low and the 3 recombinations 0.28 eV (22%) too high. In rev-vdW-DF2, 29 differences between them of over 0.2 eV (0.87 on average) were 58% off, and 86% had the right sign. So rev-vdW-DF2 missed our pass mark (0.2 eV and 25%, with differences under 50% off and 85% right in sign). RPBE met it. Trends between faces are barely tested. No measured case had a halogen, a precursor or a large ligand, or was on Mo or a silicide.", "A random 162 steps were searched again on PET-MAD alone, about three times as hard and from another seed. In rev-vdW-DF2 its top was over 0.1 eV lower (about 14% of a typical barrier) in 24, and that much higher in 11. Only 10 of the lower ones were converged saddles that lead to the products, and those were at most 0.5 eV lower.", "As a test of the program alone, VASP made r²SCAN+rVV10 single points on the same structures for 1099 steps of smaller fragments without spin. Its barriers differed from our DFT code's by a mean 0.004 eV (0.6% of their mean size), and by at most 0.03."], "outcome": "The top is a saddle that was converged on DFT's forces, with a negative curvature along its mode. DFT relaxations from its two sides gave the structures before and after it. Those could stop at 0.05 eV/Å, so either may be a shelf and no true minimum.", "top_above_the_reactants_eV": {"rev-vdW-DF2": 0.84, "r²SCAN+rVV10": 0.8, "optB88-vdW": 0.99, "RPBE": 1.59, "range": "0.79 eV, 75% of their mean size (0.19 eV without RPBE)"}, "top_above_the_free_molecule_eV": {"rev-vdW-DF2": -0.82, "r²SCAN+rVV10": -1.23, "optB88-vdW": -0.7, "RPBE": 1.32, "range": "2.55 eV, 251% of their mean size (0.53 eV without RPBE)", "signs": "differ, but only by RPBE's"}, "reaction_energy_eV": {"rev-vdW-DF2": -0.03, "r²SCAN+rVV10": -0.16, "optB88-vdW": 0.1, "RPBE": 0.8, "range": "0.96 eV, 352% of their mean size (0.26 eV without RPBE)", "signs": "differ"}, "rates": {"about": "By transition-state theory, at kT/h over the highest in free energy of the top and the two sides, with no tunnelling, diffusion or count of equivalent paths. Where two fragments meet, a constant is per site, and is to be multiplied by both coverages. The adsorbate's atoms vibrate harmonically on a rigid slab, with imaginary modes and those under 50 cm⁻¹ raised to that, which understates the entropy of what is loosely bound.", "°C": [200, 300, 400], "forward": {"rev-vdW-DF2_zero_point_change_to_the_top_eV": -0.2, "rev-vdW-DF2_prefactor_over_the_top_at_300_°C_per_s": "5.4e+11", "log10_rate_constant_per_s": {"rev-vdW-DF2": [4.8, 6.1, 7.0], "r²SCAN+rVV10": [5.3, 6.5, 7.3], "optB88-vdW": [3.2, 4.8, 5.8], "RPBE": [-3.1, -0.5, 1.4], "range": [8.4, 7.0, 5.9], "range_without_RPBE": [2.1, 1.7, 1.5]}}, "backward": {"rev-vdW-DF2_zero_point_change_to_the_top_eV": 0.03, "rev-vdW-DF2_prefactor_over_the_top_at_300_°C_per_s": "1.0e+13", "log10_rate_constant_per_s": {"rev-vdW-DF2": [3.3, 5.0, 6.2], "r²SCAN+rVV10": [2.4, 4.3, 5.6], "optB88-vdW": [3.1, 4.9, 6.1], "RPBE": [4.2, 5.8, 6.9], "range": [1.8, 1.5, 1.3], "range_without_RPBE": [0.9, 0.7, 0.6]}}, "from_the_gas": {"about": "Of an ideal gas that is trapped at every collision, and then either leaves or takes this step, on 15 sites a nm².", "collisions_per_site_and_s_at_10_Pa": [7700.0, 7000.0, 6400.0], "log10_chance_per_collision": {"rev-vdW-DF2": [0.0, 0.0, 0.0], "r²SCAN+rVV10": [0.0, 0.0, 0.0], "optB88-vdW": [0.0, 0.0, -0.3], "RPBE": [-18.9, -16.6, -15.0], "range": [18.9, 16.6, 15.0], "range_without_RPBE": [0.0, 0.0, 0.3]}}}, "in_rev-vdW-DF2": {"apart": {"cyclo[CH2CH2CH2CH2CH2CH2CHCH]*": "C to 1 Ir (×2)", "cyclo[CH2CH2CH2CHCH2CH2CHCH]*": "C to 1 Ir (×3)", "H*": "H to 1 Ir"}, "along_the_path": {"before": {"eV_against_the_top_on_the_structures_mesh": -0.6, "parting_C14–H16_Å": 1.14, "bonded": "C to 1 Ir (×2); H to 1 Ir"}, "top": {"eV_against_the_top_on_the_structures_mesh": 0.0, "parting_C14–H16_Å": 1.6, "bonded": "C to 1 Ir (×3); H to 1 Ir"}, "after": {"eV_against_the_top_on_the_structures_mesh": -0.47, "parting_C14–H16_Å": 2.58, "bonded": "C to 1 Ir (×3); H to 3 Ir"}}, "at_the_top": {"bonds_to_the_slab_Å": {"C1–Ir(s)": [2.18], "C3–Ir(s)": [2.17], "C14–Ir(s)": [2.29], "H16–Ir(s)": [1.59]}, "own_bonds_Å": {"C1–C3": 1.53, "C3–C5": 1.54, "C5–C8": 1.53, "C8–C11": 1.53, "C11–C14": 1.54, "C14–C17": 1.52, "C1–C20": 1.53, "C17–C20": 1.52}, "bader_charge_e": -0.03, "bader_charges_e": {"C1": -0.1, "C3": -0.12, "C5": 0.04, "C8": 0.03, "C11": 0.04, "C14": -0.1, "C17": 0.04, "C20": 0.04}, "work_function_eV": {"clean": 5.75, "with_it": 4.47}, "d_band_centre_of_the_bonded_atoms_when_clean_eV": -2.13, "largest_move_of_a_slab_atom_Å": 0.16, "wavenumbers_cm-1": "741i 74 94 115 167 188 231 264 307 324 342 397 418 493 520 523 584 608 699 762 790 808 828 874 913 943 967 991 1011 1020 1055 1094 1105 1121 1152 1171 1190 1231 1247 1261 1263 1277 1309 1324 1332 1343 1344 1372 1376 1396 1407 1422 2235 2645 2652 2840 2870 2880 2884 2891 2898 2922 2938 2944 2953 2957", "structure_Å": "C1 0.00 0.00 2.20; H2 0.69 0.84 2.38; C3 0.83 -1.28 2.20; H4 1.89 -0.98 2.31; C5 0.63 -2.38 3.26; H6 0.56 -1.88 4.24; H7 1.58 -2.95 3.28; C8 -0.48 -3.44 3.17; H9 -0.27 -4.20 3.94; H10 -0.36 -3.99 2.20; C11 -1.94 -3.02 3.31; H12 -2.14 -2.68 4.34; H13 -2.55 -3.93 3.15; C14 -2.50 -1.93 2.38; H15 -3.56 -2.18 2.18; H16 -1.15 -1.96 1.51; C17 -2.48 -0.51 2.92; H18 -3.05 0.14 2.20; H19 -3.09 -0.50 3.84; C20 -1.14 0.15 3.20; H21 -0.76 -0.22 4.18; H22 -1.33 1.23 3.34; Ir(s) -0.52 0.41 0.13; Ir(s) 0.85 -1.95 0.13; Ir(s) -1.98 -1.99 0.15"}}, "notes": ["No barrier was sought between the gas and its adsorbed state."], "run_times": ["a search for a fragment's poses with the learned potential PET-MAD (118 atoms): 314 s on 16 vCPUs (AMD EPYC).", "a search for a step's saddles with the learned potential PET-MAD (118 atoms): 1,567 s on 16 vCPUs (AMD EPYC).", "rev-vdW-DF2 search for a saddle and its ends in our DFT code, with the learned potential PET-MAD choosing the steps (118 atoms): 1,118 s on 16 vCPUs (AMD EPYC).", "rev-vdW-DF2 relaxation of a slab in our DFT code (96 atoms): 58 s on 16 vCPUs (AMD EPYC).", "rev-vdW-DF2 single point on a slab in our DFT code, with a search for lower electronic states, 3 runs (96 to 118 atoms): 37 to 623 s each on 16 vCPUs (AMD EPYC).", "r²SCAN+rVV10 single point on a slab in our DFT code, with a search for lower electronic states, 2 runs (96 to 118 atoms): 235 to 276 s each on 16 vCPUs (AMD EPYC).", "optB88-vdW single point on a slab in our DFT code, with a search for lower electronic states, 2 runs (96 to 118 atoms): 70 to 80 s each on 16 vCPUs (AMD EPYC).", "RPBE single point on a slab in our DFT code, with a search for lower electronic states, 2 runs (96 to 118 atoms): 52 to 60 s each on 16 vCPUs (AMD EPYC).", "rev-vdW-DF2 force constants of an adsorbate by finite differences in our DFT code, 4 runs (118 atoms): 685 to 882 s each on 16 vCPUs (AMD EPYC)."]}